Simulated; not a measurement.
{"formula": "Ge3SiO8", "space_group": "P3_221", "property": "point defect", "of": {"defect": "Si on Ge's site", "site": ["Ge", "6c", 0.2274, 0.73, 0.0142]}, "method": {"name": "r²SCAN supercell at one k-point, searched from several starting structures in PBEsol, corrected for its size, and set against HSE06's band edges, with the energies of the states that are stable or nearly so from a larger supercell of 144 atoms", "program": "VASP 6.6.1, with our DFT code for the band edges and the permittivity, and pydefect 0.10.1 for the correction", "known_error": "This sort of defect wasn't checked systematically, but donors' levels deeper than 0.1 eV were 0.4 eV from measured ones on average, and anion vacancies' 0.6 eV; formation energies were 0.5 eV off for Schottky and Frenkel pairs, nearly all in halides, and a like calculation of neutral oxygen vacancies was 0.8 eV off; those tests had no larger supercell."}, "notes": ["An electron that might trap itself beside it wasn't sought. Only the nearest neighbours are listed, so longer bonds may be left out. An element's sites are numbered in the order in which the structure lists them. HSE06 often makes so wide a gap too narrow, by a few tenths of an eV or, in the widest, by over 2 eV, so levels may lie further from one edge or both than is given, and one just inside the true gap may be missed. The edges' error also passes into the formation energies of charged states, and of those with a shallow or localised carrier.", "The remaining notes are on the crystal's structure and ground state.", "The gap in r²SCAN is typically 20 to 30% too narrow, by our tests."], "caution": "Some of these results are doubtful; see the notes after them.", "structure": {"cell": {"a": 9.944, "c": 5.6}, "sites": [["Ge", "3a", 0.2703, 0, "2/3"], ["Ge", "6c", 0.2274, 0.73, 0.0142], ["Si", "3a", 0.7774, 0, "2/3"], ["O", "6c", 0.0523, 0.7101, 0.109], ["O", "6c", 0.0579, 0.1987, 0.0944], ["O", "6c", 0.1476, 0.4494, 0.4339], ["O", "6c", 0.1943, 0.5485, 0.9233]], "relaxed_in": "r²SCAN", "starting_structure": "an ordered model of a disordered alloy, made by putting other elements into a structure from the Materials Project or the Crystallography Open Database and relaxing it with the learned potential PET-OMat"}, "values": {"host_band_gap_eV": 5.85, "stable_charges": [0], "transition_levels": [], "formation_energy_with_fermi_level_at_valence_band_top_eV": {"0": -0.27}, "formation_energy_with_fermi_level_in_mid_gap_eV": -0.27, "growth_for_these_energies": {"favours_the_defect": "most", "chemical_potentials_from_elements_at_0_K_eV": {"Si": -3.61, "Ge": 0.0}, "in_equilibrium_with": ["the phases into which the crystal would decompose, in its place", "solid GeO₂ from the Materials Project", "solid SiO₂ from the Materials Project"]}}, "ground_state": {"method": "r²SCAN", "program": "our DFT code", "energy_above_hull_meV_per_atom": 51, "magnetic_order": "none"}, "notes_on_the_results": {"notes": ["Its formation energy is below zero at every Fermi level, so either the crystal takes up this defect in bulk, or a competing phase that would limit it isn't listed.", "Charges from +2 to −2 were calculated, in a supercell of 72 atoms whose images lie 9.9 Å apart. There, at one mean-value k-point, away from Γ, VASP relaxed 48 defect structures with PBEsol, and then, with r²SCAN, the best at each charge that the defect held. A relaxation stops, often at its first step in the second functional, once it is predicted to gain under 4 meV more in the first or 8 meV in the second, and that gain is counted. One that runs out of steps may have up to 50 meV left. The size correction (after Kumagai and Oba) uses a static permittivity of 5.5 to 5.7 by axis. Each of two sites of Ge had its own search through the charges. The numbers here are for the site Ge2, on which the defect costs least in r²SCAN, to within 0.1 eV, in mid-gap.", "Aligned by the mean electrostatic potential, HSE06's valence-band top lies 0.86 eV below r²SCAN's, and its conduction-band bottom 0.37 eV above r²SCAN's, whose gap is 4.63 eV with the supercell's settings. Unless it is said below, a deep level stays put while those edges move, so its depth changes by that edge's shift.", "With r²SCAN, VASP also relaxed the states that are stable or nearly so in a larger supercell, of 144 atoms whose images lie 11.4 Å apart, and corrected them likewise. That changed their energies by 0.00 eV at +1 with the hole trapped and +0.01 eV at 0. The results include those changes, while the structures, the relaxation that follows a capture and any other state's energy are the first cell's. Counting from the valence-band top, the first cell alone gave (+1/0) at 0.81 eV. Not all of that is settled.", "At a charge of 0, it has 4 O at 1.62 Å, where Ge had 4 O at 1.74 Å. At a charge of +1 the defect has the localised hole. 68% of its orbital is on one O, with 21% in all on two more O nearby. The first O's 2 bonds to Si, of 1.62 Å, lengthen by 0.09 Å.", "These energies put the crystal 51 meV per atom above its competing phases of other formulas, so it is taken as level with them, which narrows the chemical potentials' range or fixes them.", "The following capture's numbers are only for information, and aren't settled, since the energy of one of its two charges isn't. At a charge of +1 the defect can capture an electron from the conduction-band bottom, which frees 5.03 eV. The atoms then move, by 2.2 amu^½ Å in mass-weighted distance, and give 1.23 eV to phonons, so the emission peaks at 3.80 eV. Of that relaxation, 0.33 eV is the correction for the cell's size, mostly for the ions' polarisation beyond it. The motion and its forces are only those within the cell. By the forces that set off that motion, the phonons' mean energy is 85 meV, and so the Huang–Rhys factor is 15. That makes the band 0.76 eV wide at half its height in the cold, and 0.79 eV at 300 K. The two states' parabolas cross 2.9 eV up, which is the classical barrier to capture without light. Any error in HSE06's gap passes into these energies.", "At a charge of 0 at least one starting structure didn't settle, or rearranged the whole cell, and is left out.", "The levels on the other site are only for information, and are from r²SCAN's energies in the first supercell, counted from HSE06's valence-band top. On Ge1 it costs 0.02 eV more in mid-gap, and has (+1/0) at 0.82 eV.", "A hole traps itself beside it by 0.82 eV, and in the perfect crystal by 0.81 eV, so the defect hardly binds it, and the energy and levels at a charge of +1 aren't counted.", "These numbers aren't settled, and are only for information. With the Fermi level at the valence-band top, the formation energy came out at 0.36 eV at a charge of +2 and −1.09 eV at +1. A localised carrier's energy is from an orbital of the distorted cell without it, and moves with its band edge from r²SCAN to HSE06. Counted from the valence-band top, the runs put the level (+1/0) at 0.82 eV.", "O₂ is taken as no richer than at 1000 K and 1 bar, and all else is at 0 K. No growth is in equilibrium with so unstable a crystal. Its own atoms' chemical potentials are on average 0.05 eV higher than those that are used, and one element's may be many times that, which would shift the formation energies, but not the levels."]}, "run_times": {"this_property": ["Our DFT code, r²SCAN single point (36 atoms, 36 k-points): 34 s on 4 vCPUs (Intel Xeon 6975P-C).", "Our DFT code, HSE06 single point with band energies (36 atoms, 16 k-points, bands at 2 k-points): 92 s on 16 vCPUs (AMD EPYC).", "Our DFT code, r²SCAN single point with band energies (36 atoms, 36 k-points, bands at 4 k-points): 26 s on 4 vCPUs (AMD EPYC).", "Our DFT code, r²SCAN DFPT Γ-point phonons, permittivity and Born charges with their ground state (36 atoms, 36 k-points, further k-points of its own for the field's response): 3.3 min on 16 vCPUs (AMD EPYC).", "pydefect, finite-size charge corrections, 55 runs: 2 to 4 s each on 4 vCPUs (AMD EPYC), summing to 2.4 min.", "Its runs, timed or not, include those on the perfect crystal, and any on an element, but not those behind its hull of competing phases."]}}